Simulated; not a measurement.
{"title": "On fluorinated monoclinic ZrO₂(-111), with 18.0 F per nm², one Zr atom takes 2 py", "sort": "ligand addition", "process": "A model of a step in thermal atomic layer etching. Materials and reagents are varied systematically, so this pair needn't be a known or workable etch.", "surface": "fluorinated monoclinic ZrO₂(-111), with 18.0 F per nm². The reacting atom is one of the top Zr atoms, chosen for its bonds to F. As prepared it has 5 F and 3 O as neighbours, of which 1 F is terminal. But the starting surface here is a rebuilt form that a search found, 0.85 eV below the prepared one in r²SCAN+rVV10, in which the Zr atom has already come out onto the surface, 6.4 Å from its site, and has 6 F as neighbours. An O and an F have also traded sites 8 Å from that atom, which gives 0.2 eV of that gain.", "notation": "Each energy is that of its equation's right side less the left, so it's negative where energy is released. What isn't in square brackets is a gas. py is pyridine.", "series": [{"series": "On fluorides and fluorinated surfaces, a metal atom takes 2 py", "what_changes": "the surface", "here": "fluorinated monoclinic ZrO₂(-111), with 18.0 F per nm²"}, {"series": "On fluorinated monoclinic ZrO₂(-111), with 18.0 F per nm², one Zr atom takes 2 of a neutral base", "what_changes": "the ligand", "here": "py"}, {"series": "On fluorinated monoclinic ZrO₂(-111), with 18.0 F per nm², one Zr atom takes one py after another", "what_changes": "their number", "here": 2}], "method": {"slab": "The slab was cut from the bulk crystal, with 3 trilayers, of which the lowest is held. Some of the top layer's O were each exchanged for two F, at places that were sought with the learned potential PET-MAD and ranked in r²SCAN+rVV10. That layer is an oxyfluoride, with about a quarter of the F below the surface. Its back has the same ending, which is held too. For this record DFT relaxed all but the 48 held atoms of the slab's 132 (Zr₃₆O₄₈F₄₈), in a periodic cell of 11.97 by 12.18 Å at 114° (1.33 nm²) that is 30 Å high.", "dft": "Plane-wave PAW DFT in our DFT code, with a cutoff of 570 eV (around which the plane waves fade out), the Γ point alone, Gaussian smearing of 0.02 eV and a dipole correction. Each gas is one molecule in a box, at the same cutoff. Structures were converged on r²SCAN+rVV10's own forces, to 0.03 eV/Å unless a doubt says otherwise, by our optimiser, in which a learned potential only chooses the next point. Each energy is then a single point with a search for lower electronic states, magnetic ones included. The values in HSE06-D3(BJ), rev-vdW-DF2, RPBE and ωB97M-V are such single points on r²SCAN+rVV10's structures, and not those methods' own minima or saddles. RPBE has no dispersion term, so can put a state that dispersion binds, as it does a large adsorbed molecule, far too high.", "search": "Each changed surface was searched with the potential PET-MAD-S 1.6, learned from r²SCAN without spin, with D3(BJ) added, in 528 to 768 relaxations from random starts, short hot dynamics, ligands placed anew and hops of anions. Only forms in which every ligand is whole and bonded to the reacting atom, and no other metal atom has moved by over 1.6 Å, were counted. Those counts include a deeper search, from new starts and with more moves of anions, for the starting surface, the surface with 1 py on its Zr atom, the surface with 2 py on its Zr atom and the surface without its Zr atom and 4 F. The prepared surface stays the start unless DFT puts another form over 0.1 eV lower. A further search began from a form of the state before that DFT had relaxed. The vacancy was also searched without the limit on moves, which found nothing over 0.1 eV below the given form. More starts were then made from these states' forms and their relatives' (with other ligands, or more or fewer, on this slab or a like one), and most were first relaxed and ranked with a second learned potential. Such a start led DFT to the given form of [the starting surface], [the surface with 1 py on its Zr atom], [the surface with 2 py on its Zr atom] and [the surface without its Zr atom and 4 F]. This record's counts and times leave out that ranking, and the starts that weren't kept. Molecules' shapes and spins were searched with the learned potential OrbMol-v2. DFT relaxed the lowest one or few of each, and its own lowest is given. A lower form may exist."}, "known_errors": ["This sort of step hasn't been checked against measurements on surfaces.", "A search with twice the effort and another seed led DFT to a form of one of the changed surfaces over 0.1 eV lower in 11 of 46 repeated cases (by up to 1.33 eV). Those repeats were made without any deeper search. On halides, slabs with 1.5 to 2.1 times the atoms changed 12 cases' energies by 0.076 eV on average (2.1% of their mean size), and by at most 0.22. VASP, on the same structures and where it found the same total moments, changed 26 cases' energies by 0.035 eV on average (1.3% of their mean size), and by at most 0.18. A finer k-mesh changed 24 cases' energies by 0.007 eV on average (0.2% of their mean size), and by at most 0.08.", "With two or more ligands on the atom, one search alone can miss a far lower form. ", "Molecules and crystals passed our check of the changes between like cases, against measured or tabulated enthalpies, which include the vibrations that these energies lack. r²SCAN+rVV10's mean errors, with their shares of the enthalpies' mean size, were 0.17 eV (5%) for 19 sublimations of halides, 0.10 eV (9%) for 13 gaseous dimers and adducts, 0.31 eV (33%) for 9 gas reactions that each exchange two to four F for Cl (half of it from InF₃ alone) and 0.33 eV (35%) for 4 reactions that form gaseous acetylacetonates. In the first two groups its values mostly lie above the enthalpies. On r²SCAN+rVV10's structures the four shares were 4, 8, 50 and 52% in HSE06-D3(BJ); 11, 10, 39 and 46% in rev-vdW-DF2; 43, 42, 41 and 53% in RPBE; 4, 5, 35 and 24% in ωB97M-V.", "Energies are electronic ones, extrapolated to no smearing, with no zero-point, thermal or entropy terms and no spin–orbit coupling. They hold for this slab and coverage, and the slab's size wasn't varied for this case.", "These are differences between minima. No barrier was calculated, nor any decomposition of the ligands, and each gas is the one written molecule, though some would condense or form larger ones."], "doubts": ["Some of these results are doubtful; see the notes after them."], "values": [{"quantity": "energy to take up the last ligand", "definition": "[the surface with 1 py on its Zr atom] + pyridine → [the surface with 2 py on its Zr atom]", "eV": {"r²SCAN+rVV10": -1.49, "HSE06-D3(BJ)": -1.57, "rev-vdW-DF2": -1.3, "RPBE": -0.34, "ωB97M-V": -1.46}, "agreement": "The 4 methods with dispersion agree on the sign, and span 0.27 eV, or 18% of r²SCAN+rVV10's value. RPBE, without dispersion, has the same sign as r²SCAN+rVV10."}, {"quantity": "energy for the atom to leave with its ligands", "definition": "[the surface with 2 py on its Zr atom] → [the surface without its Zr atom and 4 F] + ZrF₄(py)₂", "eV": {"r²SCAN+rVV10": 3.96, "HSE06-D3(BJ)": 4.01, "rev-vdW-DF2": 3.17, "RPBE": 0.26, "ωB97M-V": 4.1}, "agreement": "The 4 methods with dispersion agree on the sign, and span 0.93 eV, or 23% of r²SCAN+rVV10's value. RPBE, without dispersion, has the same sign as r²SCAN+rVV10."}, {"quantity": "energy for the atom to leave as its plain halide", "definition": "[the starting surface] → [the surface without its Zr atom and 4 F] + ZrF₄", "eV": {"r²SCAN+rVV10": 2.66, "HSE06-D3(BJ)": 2.46, "rev-vdW-DF2": 2.09, "RPBE": 0.89, "ωB97M-V": 2.71}, "agreement": "The 4 methods with dispersion agree on the sign, and span 0.62 eV, or 23% of r²SCAN+rVV10's value. RPBE, without dispersion, has the same sign as r²SCAN+rVV10."}, {"quantity": "energy of the whole removal from this site", "definition": "[the starting surface] + 2 pyridine → [the surface without its Zr atom and 4 F] + ZrF₄(py)₂", "eV": {"r²SCAN+rVV10": 0.51, "HSE06-D3(BJ)": 0.45, "rev-vdW-DF2": 0.19, "RPBE": -0.19, "ωB97M-V": 0.54}, "agreement": "The 4 methods with dispersion agree on the sign, and span 0.35 eV, or 69% of r²SCAN+rVV10's value. RPBE, without dispersion, has the opposite sign to r²SCAN+rVV10."}], "notes": ["With 1 py, 1 of the surface's own O has changed site. That state's energy includes this, on which the methods can differ much.", "With 1 py, the Zr atom has moved 6.8 Å from its place in the rebuilt surface.", "With 2 py, 1 of the surface's own O has changed site. That state's energy includes this, on which the methods can differ much."], "states": {"about": "All of these are r²SCAN+rVV10's, unless a key names another method. An atom's number is its place in the cell, and a bonded neighbour is any atom within about 1.3 times the sum of the covalent radii. A slab's gap and edges are those of the whole thin slab at its k-points, surface states and underside included, so they aren't the material's own. Where a molecule has no bound empty level, its LUMO is a state of its box. The dipole is the whole cell's, and is positive where its positive end is on top. Numbers differ from state to state. Positions are those of the reacting atom, its ligands and their bonded neighbours, or of the atoms around a vacancy, with the vacuum along +z.", "each": [{"state": "the starting surface", "formula": "Zr₃₆O₄₈F₄₈", "other_starts_relaxed_by_dft_lie_higher_by_eV": [0.19, 0.33, 0.33, 0.37, 0.37, 0.43, 0.43, 0.85], "bonded_neighbours_Å": {"Zr112": "F128 1.89, F131 1.89, F95 1.90, F124 2.22, F130 2.22, F127 2.24"}, "bonds_that_tie_it_to_the_surface_Å": {"Zr112": [2.22, 2.22, 2.24]}, "bader_charges_e": {"Zr112": 2.82}, "gap_eV": {"r²SCAN+rVV10": 4.6, "HSE06-D3(BJ)": 5.74}, "band_edges_from_the_vacuum_eV": {"r²SCAN+rVV10": {"highest_filled": -9.79, "lowest_empty": -5.18}, "HSE06-D3(BJ)": {"highest_filled": -10.65, "lowest_empty": -4.91}}, "dipole_e_Å": -0.2, "positions_Å": "F95 0.27 -3.77 18.82; Zr112 -0.48 -2.16 18.16; F124 -1.20 -0.70 16.65; F127 0.88 -2.41 16.40; F128 -1.99 -1.82 19.26; F130 -1.85 -3.40 16.92; F131 0.73 -0.84 18.77"}, {"state": "the surface with 1 py on its Zr atom", "formula": "Zr₃₆C₅H₅NO₄₈F₄₈", "other_starts_relaxed_by_dft_lie_higher_by_eV": [0.42, 0.42, 0.63, 1.07, 1.14, 1.61, 1.61, 1.66, 1.79], "bonded_neighbours_Å": {"Zr112": "F101 1.89, F129 1.89, F132 2.07, F125 2.16, F128 2.16, N133 2.28"}, "bonds_that_tie_it_to_the_surface_Å": {"Zr112": [2.07, 2.16, 2.16]}, "ligands'_bonds_to_metal_atoms_Å": ["py: N133–Zr112 2.28"], "rise_from_its_starting_place_Å": -0.09, "bader_charges_e": {"Zr112": 2.82, "N133": -1.39, "sum over the ligands": 0.18}, "gap_eV": {"r²SCAN+rVV10": 3.81, "HSE06-D3(BJ)": 4.51}, "dipole_e_Å": 0.61}, {"state": "the surface with 2 py on its Zr atom", "formula": "Zr₃₆C₁₀H₁₀N₂O₄₈F₄₈", "other_starts_relaxed_by_dft_lie_higher_by_eV": [0.09, 0.18, 0.22, 0.52, 0.7, 1.7, 1.85, 1.86, 1.88], "bonded_neighbours_Å": {"Zr112": "F131 1.91, F95 1.92, F127 2.14, F124 2.20, F130 2.22, N133 2.34, N144 2.34"}, "bonds_that_tie_it_to_the_surface_Å": {"Zr112": [2.14, 2.2, 2.22]}, "ligands'_bonds_to_metal_atoms_Å": ["py: N133–Zr112 2.34", "py: N144–Zr112 2.34"], "rise_from_its_starting_place_Å": -0.09, "bader_charges_e": {"Zr112": 2.79, "N133": -1.35, "N144": -1.36, "sum over the ligands": 0.32}, "gap_eV": {"r²SCAN+rVV10": 3.71, "HSE06-D3(BJ)": 4.4}, "band_edges_from_the_vacuum_eV": {"r²SCAN+rVV10": {"highest_filled": -7.36, "lowest_empty": -3.65}, "HSE06-D3(BJ)": {"highest_filled": -7.79, "lowest_empty": -3.39}}, "dipole_e_Å": 0.96, "positions_Å": "F95 1.58 -2.05 18.89; Zr112 -0.15 -1.92 18.07; F124 -1.02 -0.62 16.54; F127 0.95 -2.50 16.33; F130 -1.63 -3.09 16.91; F131 -1.53 -1.77 19.38; N133 -0.03 -4.16 18.72; C134 -1.15 -4.84 19.03; C135 -1.21 -6.22 19.02; C136 -0.07 -6.94 18.66; C137 1.09 -6.24 18.37; C138 1.08 -4.86 18.42; H139 -2.02 -4.23 19.26; H140 -2.14 -6.72 19.25; H141 -0.11 -8.01 18.57; H142 1.99 -6.75 18.06; H143 1.96 -4.27 18.19; N144 0.35 0.30 18.65; C145 1.61 0.75 18.60; C146 1.92 2.09 18.69; C147 0.90 3.01 18.89; C148 -0.41 2.54 18.99; C149 -0.65 1.18 18.85; H150 2.38 0.01 18.45; H151 2.95 2.41 18.58; H152 1.10 4.07 18.93; H153 -1.24 3.21 19.16; H154 -1.65 0.78 18.89"}, {"state": "pyridine", "formula": "C₅H₅N", "bader_charges_e": {"N1": -1.24}}, {"state": "the surface without its Zr atom and 4 F", "formula": "Zr₃₅O₄₈F₄₄", "other_starts_relaxed_by_dft_lie_higher_by_eV": [0.06, 0.09, 0.1, 0.12, 0.15, 1.17, 1.21, 1.3, 1.33, 1.37], "bonded_neighbours_Å": {"F123": "Zr105 1.89", "F126": "Zr111 1.89", "F121": "Zr102 1.89", "Zr105": "F123 1.89, F99 2.23, O92 2.12, O109 2.15, O89 2.19, O86 2.23, O79 2.25", "F124": "Zr106 1.90", "Zr112": "F127 1.88, F117 2.12, F100 2.24, F114 2.41, O85 2.06, O109 2.15, O89 2.16", "Zr106": "F124 1.90, F119 2.19, O88 2.11, O108 2.13, O85 2.16, O91 2.25, O80 2.30"}, "gap_eV": {"r²SCAN+rVV10": 4.55, "HSE06-D3(BJ)": 5.69}, "dipole_e_Å": 0.01, "positions_Å": "Zr105 8.45 9.46 14.56; Zr106 14.61 13.20 14.60; Zr112 11.37 10.92 15.24; F121 5.50 10.90 16.69; F123 8.24 9.57 16.44; F124 14.81 12.93 16.47; F126 4.81 7.33 17.01"}, {"state": "ZrF₄(py)₂", "formula": "ZrC₁₀H₁₀N₂F₄", "bonded_neighbours_Å": {"Zr1": "F3 1.92, F2 1.92, F5 1.97, F4 1.97, N6 2.46, N17 2.46"}, "bader_charges_e": {"Zr1": 2.77, "F2": -0.72, "F3": -0.72, "F4": -0.75, "F5": -0.75, "N6": -1.33, "N17": -1.33}, "homo_lumo_gap_eV": {"r²SCAN+rVV10": 4.79, "HSE06-D3(BJ)": 5.56}, "positions_Å": "Zr1 11.27 7.60 9.76; F2 12.52 7.06 8.40; F3 11.21 6.12 10.98; F4 9.59 7.27 8.79; F5 12.44 8.81 10.78; N6 9.65 8.72 11.23; C7 8.33 8.47 11.10; C8 7.39 9.01 11.95; C9 7.81 9.84 12.98; C10 9.17 10.09 13.12; C11 10.05 9.51 12.23; H12 8.06 7.82 10.28; H13 6.34 8.78 11.81; H14 7.09 10.28 13.67; H15 9.54 10.73 13.91; H16 11.12 9.67 12.29; N17 11.01 9.70 8.51; C18 10.06 9.84 7.58; C19 9.93 10.98 6.80; C20 10.83 12.02 6.99; C21 11.82 11.88 7.95; C22 11.88 10.71 8.69; H23 9.39 9.00 7.47; H24 9.15 11.04 6.06; H25 10.76 12.92 6.40; H26 12.55 12.66 8.13; H27 12.63 10.55 9.45"}, {"state": "ZrF₄", "formula": "ZrF₄", "bonded_neighbours_Å": {"Zr1": "F5 1.90, F3 1.90, F2 1.90, F4 1.90"}, "bader_charges_e": {"Zr1": 2.75, "F5": -0.69}}]}, "notes_on_the_results": {"doubts": ["In the surface with 1 py on its Zr atom, 5 atoms that lay over 6 Å from the site have moved by over 0.9 Å, so its energy includes a wider rearrangement, and may depend on the cell.", "In the surface with 2 py on its Zr atom the ligands come within 2.4 Å of their periodic images, so its energy is that of a crowded layer.", "In the surface with 2 py on its Zr atom, 5 atoms that lay over 6 Å from the site have moved by over 0.9 Å, so its energy includes a wider rearrangement, and may depend on the cell."]}, "run_times": ["r²SCAN+rVV10 relaxation in our DFT code, with the learned potential PET-MAD choosing the steps, 50 runs (127 to 154 atoms): 41 to 352 s each on 16 vCPUs (AMD EPYC, AMD EPYC 9755, Intel Xeon, Intel Xeon 6975P-C).", "r²SCAN+rVV10 single point in our DFT code, with a search for lower electronic states, 50 runs (127 to 154 atoms): 79 to 917 s each on 16 vCPUs (AMD EPYC, AMD EPYC 9755, Intel Xeon).", "search for low forms with the learned potential PET-MAD and D3(BJ), 12 runs (127 to 154 atoms): 978 to 10,420 s each on 16 vCPUs (AMD EPYC, Intel Xeon).", "search for low forms with the learned potential PET-MAD and D3(BJ), 2 runs (132 atoms): 2,909 to 4,368 s each on 32 vCPUs (AMD EPYC, Intel Xeon).", "rev-vdW-DF2 single point in our DFT code, with a search for lower electronic states, 5 runs (127 to 154 atoms): 92 to 172 s each on 16 vCPUs (AMD EPYC 9755).", "RPBE single point in our DFT code, with a search for lower electronic states, 5 runs (127 to 154 atoms): 79 to 119 s each on 16 vCPUs (AMD EPYC 9755).", "HSE06-D3(BJ) single point in our DFT code, with a search for lower electronic states, 5 runs (127 to 154 atoms): 18 to 25 s each on one H100.", "ωB97M-V single point in our DFT code, with a search for lower electronic states, 5 runs (127 to 154 atoms): 46 to 73 s each on one H100.", "search for a molecule's low forms with the learned potential OrbMol-v2, 3 runs (5 to 27 atoms): 13 to 131 s each on 8 vCPUs (AMD EPYC, Intel Xeon).", "r²SCAN+rVV10 relaxation of a molecule in our DFT code, with the learned potential OrbMol-v2 choosing the steps, 3 runs (5 to 27 atoms): 17 to 208 s each on 16 vCPUs (AMD EPYC, Intel Xeon).", "r²SCAN+rVV10 single point of a molecule in our DFT code, with a search for lower electronic states, 2 runs (5 to 11 atoms): 44 to 74 s each on 8 vCPUs (AMD EPYC).", "rev-vdW-DF2 single point of a molecule in our DFT code, with a search for lower electronic states, 2 runs (5 to 11 atoms): 20 to 30 s each on 8 vCPUs (AMD EPYC).", "RPBE single point of a molecule in our DFT code, with a search for lower electronic states, 2 runs (5 to 11 atoms): 12 to 16 s each on 8 vCPUs (AMD EPYC).", "HSE06-D3(BJ) single point of a molecule in our DFT code, with a search for lower electronic states (11 atoms): 37 s on 8 vCPUs (AMD EPYC).", "ωB97M-V single point of a molecule in our DFT code, with a search for lower electronic states (11 atoms): 92 s on 8 vCPUs (AMD EPYC).", "r²SCAN+rVV10 single point of a molecule in our DFT code, with a search for lower electronic states (27 atoms): 229 s on 16 vCPUs (AMD EPYC).", "rev-vdW-DF2 single point of a molecule in our DFT code, with a search for lower electronic states (27 atoms): 57 s on 16 vCPUs (Intel Xeon).", "RPBE single point of a molecule in our DFT code, with a search for lower electronic states (27 atoms): 49 s on 16 vCPUs (AMD EPYC 9755).", "HSE06-D3(BJ) single point of a molecule in our DFT code, with a search for lower electronic states (27 atoms): 132 s on 16 vCPUs (Intel Xeon).", "ωB97M-V single point of a molecule in our DFT code, with a search for lower electronic states (27 atoms): 479 s on 16 vCPUs (AMD EPYC).", "HSE06-D3(BJ) single point of a molecule in our DFT code, with a search for lower electronic states (5 atoms): 12 s on one H200.", "ωB97M-V single point of a molecule in our DFT code, with a search for lower electronic states (5 atoms): 14 s on one H200."]}